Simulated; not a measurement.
{"material": "amorphous SiO₂/largely crystalline HfO₂ with an oxide layer of Ti", "family": "dipole layers between amorphous silica and largely crystalline hafnia", "design": {"dopant": "Ti", "codopant": null, "share": 50}, "added_cations_1e14_per_cm2": {"Ti": 7.26}, "method": "Learned potentials made this structure. NEP89 quenched the two films, and PET-MAD relaxed them, and then, with every mass set to 25 u, melted the middle of the stack at 5000 K, held it at 3200 K for 4.5 ps, cooled it to 1400 K in 9 ps and then to 100 K, and relaxed it. r²SCAN at 500 eV (PAW, Γ point, dipole correction) then relaxed it for up to 12 steps, towards 0.12 eV/Å. Atoms tagged 0 stayed where the potentials put them, and those tagged 2 moved as one body. The undoped stacks' and crystalline oxides' values were calculated beforehand in the DFT code, with the same PAW files. A threshold shift is the vacuum step of a blank, which is the same stack with a layer of HfO₂, less this stack's.", "check_against_measurements": "This method missed its check: for six elements, differences between mean shifts were 0.32 V off, where 0.25 was allowed and predicting no change gives 0.44. That supports a large change's direction, and not its size. The other quantities are unchecked. Measured with Ti alone, in other stacks: about +0.25 V for 1 nm of its oxide (Maeng et al., Applied Physics Letters 96, 082905, 2010).", "limits": "There is no silicon channel, gate metal or fixed charge, and the layer was put at the interface by hand. The potentials have no explicit long-range electrostatics. PET-MAD's energies favour large dipoles more than r²SCAN's do, so it probably exaggerates differences between layers. The slab's free faces can set its gap. The melt's height is fixed by an assumed volume for each oxide, which the added thickness mostly repeats.", "note": "This is one small glass. Its step scatters from glass to glass by 0.6 to 1.2 V, depending on the layer, so only the mean of many is a prediction. A state's shares are as the DFT code divides it among the atoms, and another division would give other shares.", "zero_of_the_shifts": "The blank only adds HfO₂ to HfO₂, which should shift nothing, yet its vacuum step lies 0.26 ± 0.05 V from that of the stack with no layer, for an unknown cause. So the zero of these shifts is unsure by about that much, and those from the blank were mostly more negative than the measured ones. This layer's mean shift is negative from the blank and positive from the stack with no layer, so the calculation doesn't show which way it moves a threshold.", "threshold_shift_of_all_cells_V": {"mean": -0.029, "standard_error": 0.062, "cells": 127, "mean_from_the_stack_with_no_layer": 0.234}, "r2SCAN": {"vacuum_step_hafnia_less_silica_eV": -1.107, "slab_gap_eV": 3.39, "highest_filled_state_shares": {"Si": 0.0, "O": 0.95, "Hf": 0.05, "Ti": 0.0}, "lowest_empty_state_shares": {"Si": 0.0, "O": 0.2, "Hf": 0.05, "Ti": 0.76}, "threshold_shift_V": 0.146, "largest_force_left_eV_per_angstrom": 0.782, "dopants": {"Ti": {"effective_coordination_number": 4.26, "oxygen_bond_angstrom": 1.861, "share_of_its_oxygens_on_Si": 0.19, "share_of_its_oxygens_on_Hf": 0.54}}, "Si_O_Si_bridges": 45, "oxygens_on_one_Si": 6, "O_O_bonds": 0}, "structure_from_the_learned_potentials": {"cell_angstrom": [10.5, 10.5, 29.0], "elements": "Si O Si O O Si Si O Si O O O O Si O Si O O O O Si O Si O O Si Si Si O O O O Si O O Si O O O Si O O O Si O Si O O O O O O O Si Si O O O O O O O Si Si Si O Si O O Si O O Hf Hf Hf Hf Hf O O O Hf Hf O Hf Hf O O O O O O Hf O O O O O O Hf Hf O Hf O O O O O O Hf O O O Hf O Hf O Hf Hf O O O O O Hf O Hf O O O O O Hf Hf O Hf Hf O O O O O O O O O Ti O O O Ti O Ti O O Ti O O O O O Ti O O Ti Ti O O Ti", "tags": "111100101001000000000101111000010101001010100010101100110001111111110011222122222111221121121212111112121112121222121121221212121221122121112122111111111111111111111111", "positions_angstrom": [[7.226, 4.826, 9.078], [5.167, 8.903, 12.184], [2.085, 8.503, 12.015], [0.512, 8.278, 12.377], [0.617, 8.298, 5.774], [5.634, 7.336, 8.454], [5.672, 4.654, 11.498], [6.863, 6.361, 8.904], [9.614, 8.68, 11.612], [8.092, 10.269, 7.85], [0.619, 5.64, 5.909], [4.905, 7.894, 9.776], [3.835, 1.949, 5.283], [0.667, 4.243, 6.739], [4.625, 6.351, 7.628], [8.202, 0.136, 6.255], [4.425, 3.103, 7.525], [7.179, 9.641, 5.443], [0.771, 4.534, 8.338], [8.822, 2.155, 8.484], [4.677, 1.736, 8.363], [6.061, 4.172, 9.983], [8.435, 2.931, 7.117], [1.884, 4.895, 12.699], [8.586, 2.086, 12.362], [2.651, 4.465, 11.344], [2.595, 1.614, 10.649], [1.352, 7.004, 6.37], [7.817, 1.752, 6.132], [5.42, 7.312, 5.282], [9.778, 3.491, 6.417], [10.025, 9.322, 10.159], [3.579, 0.453, 5.926], [0.737, 2.104, 14.069], [2.006, 3.444, 6.307], [4.735, 7.579, 11.37], [9.753, 10.49, 5.775], [1.272, 7.04, 8.003], [6.769, 4.034, 12.487], [5.799, 8.831, 5.848], [3.181, 7.301, 11.827], [2.869, 7.014, 5.821], [2.048, 9.06, 10.442], [7.788, 0.97, 8.898], [6.238, 1.427, 8.687], [0.658, 9.84, 6.271], [8.58, 4.898, 9.939], [2.009, 0.063, 5.717], [0.246, 6.166, 10.37], [0.725, 9.852, 7.88], [7.884, 0.523, 10.406], [6.372, 0.71, 12.608], [3.978, 0.544, 7.504], [3.627, 3.347, 6.129], [9.333, 5.782, 11.07], [1.354, 0.881, 9.899], [5.976, 8.555, 7.441], [4.214, 4.76, 5.53], [7.401, 4.099, 7.64], [2.592, 5.387, 9.983], [8.772, 7.275, 11.47], [3.858, 1.882, 9.705], [8.279, 3.601, 12.916], [1.256, 5.837, 9.158], [7.882, 0.66, 12.008], [1.948, 3.025, 11.059], [0.924, 9.863, 9.523], [9.314, 4.765, 12.35], [4.566, 9.791, 5.365], [4.319, 6.324, 6.025], [8.755, 9.815, 12.432], [4.182, 4.131, 11.749], [6.811, 4.387, 22.186], [9.398, 2.633, 23.285], [4.148, 9.636, 23.278], [2.584, 4.277, 18.32], [9.4, 9.633, 23.282], [8.252, 0.887, 23.71], [5.402, 6.134, 21.702], [2.68, 6.136, 21.897], [1.564, 4.386, 22.189], [4.994, 6.158, 19.6], [6.49, 4.391, 20.123], [10.494, 2.527, 19.636], [9.398, 6.132, 23.284], [5.442, 4.389, 23.661], [6.477, 6.2, 18.2], [4.052, 4.249, 19.687], [0.192, 7.888, 23.651], [4.052, 7.986, 19.722], [4.576, 8.652, 15.553], [1.565, 7.887, 22.181], [1.297, 9.77, 18.273], [8.25, 4.386, 23.713], [3.333, 0.885, 11.902], [0.191, 4.382, 23.659], [8.42, 3.549, 14.505], [9.326, 0.966, 19.407], [2.598, 8.037, 18.214], [10.101, 5.484, 16.347], [6.403, 0.87, 20.046], [6.814, 7.881, 22.183], [2.12, 8.183, 16.235], [2.677, 2.638, 21.901], [3.737, 9.776, 17.93], [2.194, 0.63, 16.232], [6.527, 7.96, 20.109], [0.153, 2.628, 21.703], [5.334, 2.561, 19.476], [7.932, 6.132, 21.891], [7.518, 9.184, 15.342], [5.399, 2.644, 21.701], [6.815, 0.886, 22.183], [2.677, 9.637, 21.89], [10.284, 9.747, 19.559], [5.441, 0.888, 23.65], [7.664, 2.512, 16.088], [5.164, 9.756, 19.538], [8.251, 7.879, 23.71], [9.249, 7.958, 19.941], [7.927, 2.638, 21.896], [3.001, 7.89, 23.708], [9.331, 4.273, 19.748], [4.148, 2.638, 23.287], [1.33, 7.697, 19.866], [1.562, 0.886, 22.183], [0.181, 9.805, 14.922], [3.001, 0.885, 23.709], [3.315, 3.089, 14.683], [0.15, 9.637, 21.697], [5.442, 7.887, 23.654], [7.763, 7.871, 18.533], [7.744, 4.598, 18.554], [3.001, 4.39, 23.718], [4.15, 6.137, 23.287], [10.458, 6.146, 19.624], [5.4, 9.632, 21.694], [6.783, 2.925, 18.022], [8.887, 3.968, 16.958], [9.006, 6.26, 18.088], [0.157, 6.132, 21.704], [1.328, 0.911, 20.071], [0.191, 0.881, 23.657], [7.924, 9.634, 21.901], [3.921, 2.693, 17.554], [2.922, 9.428, 15.258], [2.693, 9.307, 13.346], [9.22, 9.089, 17.637], [0.959, 5.712, 17.848], [2.469, 0.793, 18.309], [5.641, 6.271, 11.679], [1.748, 3.652, 14.063], [1.052, 4.561, 15.437], [6.162, 1.013, 16.367], [0.447, 1.006, 15.453], [1.381, 4.425, 20.021], [4.432, 0.469, 14.635], [3.911, 1.032, 19.566], [1.338, 2.53, 18.095], [9.271, 1.226, 16.132], [4.65, 0.043, 12.832], [5.871, 3.291, 15.405], [6.338, 9.222, 17.883], [4.551, 2.226, 15.742], [9.286, 8.953, 15.783], [3.502, 6.129, 18.101], [9.537, 7.184, 15.52], [5.957, 9.72, 16.076]]}, "structure_after_r2SCAN": {"cell_angstrom": [10.5, 10.5, 29.0], "elements": "Si O Si O O Si Si O Si O O O O Si O Si O O O O Si O Si O O Si Si Si O O O O Si O O Si O O O Si O O O Si O Si O O O O O O O Si Si O O O O O O O Si Si Si O Si O O Si O O Hf Hf Hf Hf Hf O O O Hf Hf O Hf Hf O O O O O O Hf O O O O O O Hf Hf O Hf O O O O O O Hf O O O Hf O Hf O Hf Hf O O O O O Hf O Hf O O O O O Hf Hf O Hf Hf O O O O O O O O O Ti O O O Ti O Ti O O Ti O O O O O Ti O O Ti Ti O O Ti", "tags": "111100101001000000000101111000010101001010100010101100110001111111110011222122222111221121121212111112121112121222121121221212121221122121112122111111111111111111111111", "positions_angstrom": [[7.259, 4.833, 9.076], [5.123, 8.897, 12.13], [2.037, 8.478, 11.931], [0.466, 8.248, 12.273], [0.617, 8.298, 5.774], [5.634, 7.336, 8.454], [5.715, 4.677, 11.533], [6.863, 6.361, 8.904], [9.566, 8.698, 11.554], [8.092, 10.269, 7.85], [0.619, 5.64, 5.909], [4.883, 7.903, 9.755], [3.835, 1.949, 5.283], [0.667, 4.243, 6.739], [4.625, 6.351, 7.628], [8.202, 0.136, 6.255], [4.425, 3.103, 7.525], [7.179, 9.641, 5.443], [0.771, 4.534, 8.338], [8.822, 2.155, 8.484], [4.677, 1.736, 8.363], [6.165, 4.152, 10.052], [8.435, 2.931, 7.117], [1.925, 4.879, 12.72], [8.462, 2.105, 12.652], [2.686, 4.487, 11.338], [2.557, 1.654, 10.606], [1.352, 7.004, 6.37], [7.817, 1.752, 6.132], [5.42, 7.312, 5.282], [9.778, 3.491, 6.417], [9.981, 9.373, 10.124], [3.579, 0.453, 5.926], [0.726, 2.064, 13.709], [2.006, 3.444, 6.307], [4.696, 7.565, 11.335], [9.753, 10.49, 5.775], [1.272, 7.04, 8.003], [6.82, 4.161, 12.593], [5.799, 8.831, 5.848], [3.141, 7.277, 11.766], [2.869, 7.014, 5.821], [2.023, 9.056, 10.374], [7.788, 0.97, 8.898], [6.238, 1.427, 8.687], [0.658, 9.84, 6.271], [8.648, 4.926, 9.878], [2.009, 0.063, 5.717], [0.298, 6.18, 10.376], [0.725, 9.852, 7.88], [7.929, 0.703, 10.448], [6.281, 0.702, 12.562], [3.978, 0.544, 7.504], [3.627, 3.347, 6.129], [9.368, 5.801, 11.027], [1.32, 0.908, 9.877], [5.976, 8.555, 7.441], [4.214, 4.76, 5.53], [7.401, 4.099, 7.64], [2.631, 5.396, 9.965], [8.747, 7.28, 11.398], [3.858, 1.879, 9.704], [8.322, 3.712, 13.005], [1.284, 5.833, 9.147], [7.819, 0.705, 12.048], [1.945, 3.079, 11.004], [0.897, 9.888, 9.503], [9.376, 4.765, 12.298], [4.566, 9.791, 5.365], [4.319, 6.324, 6.025], [8.688, 9.825, 12.38], [4.22, 4.139, 11.728], [6.28, 4.193, 21.709], [8.867, 2.44, 22.807], [3.617, 9.442, 22.8], [2.14, 4.12, 17.769], [8.87, 9.439, 22.805], [7.72, 0.693, 23.233], [4.871, 5.941, 21.224], [2.149, 5.942, 21.42], [1.033, 4.193, 21.711], [4.538, 5.926, 19.12], [5.951, 4.204, 19.66], [10.012, 2.415, 19.068], [8.866, 5.938, 22.807], [4.911, 4.195, 23.184], [6.078, 5.96, 17.779], [3.533, 4.047, 19.223], [-0.339, 7.695, 23.173], [3.556, 7.755, 19.26], [4.48, 8.409, 15.203], [1.034, 7.693, 21.704], [0.836, 9.482, 17.825], [7.719, 4.193, 23.235], [3.236, 0.914, 11.877], [-0.34, 4.188, 23.181], [8.642, 3.872, 14.628], [8.866, 0.805, 18.828], [2.09, 7.691, 17.812], [9.798, 5.064, 15.949], [5.889, 0.656, 19.574], [6.282, 7.688, 21.705], [1.865, 7.903, 15.779], [2.146, 2.445, 21.423], [3.275, 9.472, 17.389], [1.864, 0.439, 15.881], [6.044, 7.77, 19.611], [-0.378, 2.435, 21.225], [4.87, 2.375, 19.008], [7.401, 5.939, 21.413], [7.333, 8.833, 14.894], [4.868, 2.451, 21.224], [6.284, 0.693, 21.705], [2.146, 9.443, 21.412], [9.794, 9.577, 19.081], [4.91, 0.694, 23.172], [7.658, 2.284, 15.977], [4.7, 9.514, 19.044], [7.72, 7.685, 23.233], [8.744, 7.735, 19.448], [7.396, 2.444, 21.419], [2.47, 7.696, 23.23], [8.809, 4.204, 19.596], [3.617, 2.444, 22.81], [0.837, 7.526, 19.5], [1.031, 0.692, 21.706], [-0.105, 9.535, 14.512], [2.47, 0.691, 23.231], [3.389, 2.887, 14.369], [-0.381, 9.444, 21.22], [4.911, 7.693, 23.176], [7.312, 7.626, 18.038], [7.376, 4.392, 18.282], [2.47, 4.196, 23.24], [3.619, 5.943, 22.809], [9.987, 5.978, 19.177], [4.869, 9.438, 21.217], [6.544, 2.677, 17.729], [8.985, 3.428, 17.173], [8.578, 5.962, 17.53], [-0.374, 5.938, 21.226], [0.781, 0.692, 19.59], [-0.34, 0.688, 23.179], [7.393, 9.44, 21.423], [3.837, 2.654, 17.098], [2.831, 9.215, 15.17], [2.628, 9.319, 13.22], [8.846, 8.81, 17.154], [0.618, 5.767, 17.461], [1.959, 0.505, 17.89], [5.634, 6.294, 11.666], [1.796, 3.523, 13.977], [1.134, 4.229, 15.553], [6.204, 0.842, 16.011], [0.284, 0.747, 14.911], [0.858, 4.232, 19.465], [4.373, 0.315, 14.56], [3.441, 0.797, 19.029], [1.096, 2.279, 17.702], [9.218, 1.088, 15.693], [4.543, 0.012, 12.733], [6.045, 3.163, 15.09], [5.986, 9.076, 17.449], [4.662, 2.139, 15.477], [9.101, 8.551, 15.341], [3.163, 5.912, 17.576], [9.429, 6.789, 15.074], [5.842, 9.536, 15.614]]}, "run_times": ["melt and quench of 2 cells with the learned potential PET-MAD, 64 runs (168 atoms): 2,288 to 5,323 s each on 4 vCPUs (AMD EPYC, Intel Xeon).", "r²SCAN relaxation, 128 runs (168 atoms): 71 to 881 s each on 16 vCPUs (AMD EPYC, Intel Xeon).", "HSE06 single point, 4 runs (168 atoms): 429 to 846 s each on 16 vCPUs (AMD EPYC, Intel Xeon)."]}